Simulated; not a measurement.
{"formula": "Y2Ni3IrGa4", "space_group": "P-4m2", "property": "optical response and colour of a metal", "method": {"name": "r²SCAN", "program": "dft", "known_error": "In our tests on 21 metals, its reflectance near 633 nm missed the measured one by 4 percentage points in the median, but by 19 to 28 in copper, TiN and AuAl₂, and in an earlier test by 38 in VN."}, "notes": ["The spectrum is that of independent particles, without local fields or spin–orbit coupling. The free electrons' damping isn't calculated, but taken as 0.1 eV. The transitions between bands are smeared by 0.1 eV, and their lifetimes, which would smooth peaks and dips, are left out.", "A reflectance is a flat surface's at normal incidence, and the colour is that of its mirror reflection in daylight. They and ε are means over polarisations. The film is free-standing and has that mean ε, and the sunlight is AM1.5G. The sphere is far smaller than the wavelength, and a value for a range is a mean over photon energy.", "The lowest plasmon is taken as the first energy at which ε₁ rises through zero with an ε₂ under 2, or under 5 if that zero is sharp. The strongest peak of energy loss can lie far higher. Over 8 eV ε₁ often grazes zero, so the plasmon can be many eV wide, and another zero could have counted. Its energy hasn't been tested against measurement."], "values": {"unscreened_plasma_energy_of_free_electrons_eV": 4.53, "least_unscreened_plasma_energy_over_polarisations_eV": 3.68, "polarisation_of_plasmon_and_onset": "across c", "lowest_plasmon_eV": 14.36, "interband_onset_eV": null, "reflectance_percent": {"450 nm": 51, "550 nm": 55, "633 nm": 58, "650 nm": 58}, "permittivity_at_633_nm": {"ε1": -5.6, "ε2": 17}, "interband_ε2": {"0.5 eV": 74, "0.75 eV": 45, "1 eV": 32, "1.25 eV": 24, "1.5 eV": 19, "2 eV": 16, "3 eV": 9.2, "5 eV": 6.8}, "plasmonic_quality_−ε1/ε2_at_633_nm": 0.33, "colour_CIELAB": {"L*": 79, "a*": 1, "b*": 5, "C*": 5}, "sunlight_absorbed_by_an_opaque_piece_percent": 37, "daylight_through_a_10_nm_film_percent": 29, "width_of_hyperbolic_range_eV": 0.0, "absorption_of_a_small_sphere_in_water_um2_per_um3": {"400 to 700 nm": 21, "700 to 1350 nm": 5.7}, "mean_interband_ε2_from_800_to_2500_nm": 35}, "structure": {"cell": {"a": 4.071, "c": 9.878}, "sites": [["Y", "2g", 0, 0.5, 0.2508], ["Ni", "1a", 0, 0, 0], ["Ni", "2g", 0, 0.5, 0.6277], ["Ir", "1b", 0.5, 0.5, 0], ["Ga", "1c", 0.5, 0.5, 0.5], ["Ga", "1d", 0, 0, 0.5], ["Ga", "2g", 0, 0.5, 0.8635]], "relaxed_in": "r²SCAN", "starting_structure": "a calculated one from the Alexandria database"}, "ground_state": {"method": "r²SCAN", "program": "dft", "energy_above_hull_meV_per_atom": 19, "magnetic_order": "none"}, "notes_on_the_results": {"notes": ["The free electrons' plasma energy is 4.53 eV (4.9 across c and 3.7 along c). The plasmon is given for light polarised across c, where the crystal conducts best. That polarisation's ε₁ first rises through zero at 3.78 eV, but with an ε₂ of 6.8 that is too damped to count as a plasmon. The lowest zero that is sharp, or has little loss, is the plasmon at 14.36 eV.", "For light polarised across c, the ε₂ of the transitions between bands is already over 1 at 0.3 eV, the lowest energy that is looked at, so no onset is given. A clear window, in which it stays under 1 just above the plasmon, is looked for only where the plasmon lies under 5 eV.", "At 633 nm, depending on the polarisation, it reflects 59% across c and 57% along c, a contrast of 2 points.", "The absorption of a small sphere of it in water has no strong, clear peak between 0.5 and 5 eV, but rises to 62 μm² per μm³ by 5 eV. The sphere's plasmon needs ε₁ near −3.5 and a small ε₂.", "From 4.92 eV to 5.99 eV, ε₁ is negative for one polarisation and positive for another, and that is the widest of several such stretches. But to count as hyperbolic it has to be larger in size than ε₂ in both, and no such range is 0.05 eV wide. Within that stretch it comes nearest at 5.36 eV, where ε is 1.2 + 6.3i across c and −0.99 + 7.6i along c."]}, "run_times": {"this_property": ["r²SCAN single point with independent-particle optics (10 atoms, 384 k-points, 192-point k-mesh for the optics, 156 bands, k·p interpolation between the k-points): 2.3 min on 4 vCPUs (AMD EPYC)."]}}